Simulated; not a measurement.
{"formula": "KPdPaSe3", "space_group": "Cmcm", "property": "spin–orbit splittings at the band edges", "method": {"name": "r²SCAN with spin–orbit coupling", "program": "dft", "known_error": "In our tests on 11 semiconductors with no atom heavier than tellurium, r²SCAN's split-off energies were typically 5% under the measured ones (in Carrier and Wei, arXiv:cond-mat/0403409), while its gaps are usually too narrow, and its spin splittings have had only one test against measurement (Sakano et al., arXiv:1205.3005)."}, "notes": ["The bands, and so the gap, were made self-consistent with spin–orbit coupling, with no atom moved.", "The crystal has an inversion, which with time reversal keeps every level twofold, so no band's spins are split.", "Coordinates of k are in the reciprocal axes of the conventional cell.", "The remaining notes are on the crystal's structure and ground state.", "Few compounds of Pa have been made, so a missing competing phase is likelier than usual.", "With spin–orbit coupling a gap in r²SCAN+rVV10 is usually too narrow, so it needn't be nearer the real one than the gap without."], "caution": "The crystal's structure or ground state is in some doubt; see the notes after the results.", "values": {"r²SCAN_gap_without_the_coupling_eV": 0.63, "r²SCAN_gap_with_the_coupling_eV": 0.44, "valence_top_at": "zone-boundary point k = (0, 1, 0)", "conduction_bottom_at": "zone-boundary point k = (0.5, 0.5, 0)", "valence_spin_splitting_meV": 0, "valence_spin_splitting_coefficient_α_eV_Å": 0, "conduction_spin_splitting_meV": 0, "conduction_spin_splitting_coefficient_α_eV_Å": 0}, "structure": {"cell": {"a": 4.096, "b": 14.359, "c": 10.42}, "sites": [["K", "4c", 0, 0.25, 0.25], ["Pd", "4c", 0, 0.5336, 0.25], ["Pa", "4a", 0, 0, 0], ["Se", "4c", 0, 0.9275, 0.25], ["Se", "8f", 0, 0.3685, 0.5481]], "relaxed_in": "r²SCAN+rVV10", "starting_structure": "a calculated one from the Alexandria database"}, "ground_state": {"method": "r²SCAN+rVV10", "program": "dft", "energy_above_hull_meV_per_atom": 0, "magnetic_order": "none"}, "notes_on_the_results": {"notes": ["Without the coupling, neither edge is a threefold level that lies clear of the other bands, so no split-off energy is given.", "The remaining notes are on the crystal's structure and ground state.", "At its size, the gap in r²SCAN+rVV10 is typically 20 to 40% too narrow, by our tests, and can be under half the real one."]}, "run_times": {"this_property": ["r²SCAN single point, 2 runs (12 atoms): 10 s (48 k-points) and 23 s (144 k-points) on 4 vCPUs (Intel Xeon).", "r²SCAN single point with band energies (12 atoms, 96 k-points, bands at 99 k-points): 26 s on 16 vCPUs (Intel Xeon).", "r²SCAN single point with band energies (12 atoms, 96 k-points, bands at 18 k-points): 25 s on 4 vCPUs (Intel Xeon).", "r²SCAN+SOC single point with band energies (12 atoms, 81 k-points, with a search for the band edges over many further k-points): 17 s on 16 vCPUs (AMD EPYC).", "Together these used 15 vCPU-minutes."]}}